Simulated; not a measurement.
{"formula": "Ti4ZnAlN2", "space_group": "P-6m2", "property": "Bader charges", "method": {"name": "r²SCAN, with Bader's analysis of the density", "program": "our DFT code", "known_error": "In our tests on over 100 crystals, our DFT code's and VASP's mean charges of an element differed by 0.01 e in the median, and by about 0.3 e at most, in perchlorates, where our DFT code's match a calculation with all the electrons."}, "notes": ["Sites are numbered by element in the order of the structure's list, and are given only where an element's atoms differ by 0.05 e or more.", "A Bader charge is not an oxidation state: in a salt it's usually smaller, and in an alloy it also counts how the atoms share the space.", "Our own script averages the atoms' charges, and gives any maximum of the density on a bond between two like atoms of a non-metal or metalloid to those atoms.", "Electrons between the atoms, as in an electride, count as an atom's unless the density has a maximum there."], "values": {"mean_charges_e": {"Ti": 1.4, "Zn": -0.96, "Al": -0.84, "N": -1.9}, "charges_of_unlike_sites_e": {"Ti1": 1.35, "Ti2": 1.45}, "mean_basin_volumes_Å3": {"Ti": 10.1, "Zn": 20.4, "Al": 20.9, "N": 11.2}}, "structure": {"cell": {"a": 2.987, "c": 13.471}, "sites": [["Ti", "2g", 0, 0, 0.3343], ["Ti", "2h", "1/3", "2/3", 0.1636], ["Zn", "1a", 0, 0, 0], ["Al", "1d", "1/3", "2/3", 0.5], ["N", "2i", "2/3", "1/3", 0.2472]], "relaxed_in": "r²SCAN", "starting_structure": "a calculated one from the Open Quantum Materials Database"}, "ground_state": {"method": "r²SCAN", "program": "our DFT code", "energy_above_hull_meV_per_atom": 15, "magnetic_order": "none"}, "run_times": {"this_property": ["Our DFT code, r²SCAN single point with Bader charges (8 atoms, 1,156 k-points): 19 s on 4 vCPUs (AMD EPYC)."]}}